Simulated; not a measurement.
{"formula": "Zr3CoNiPdAl3", "space_group": "P-6", "property": "surface energy and work function", "of": {"face": "(1 1 -2 0)", "terminations": ["2 Al, with CoNiPd at 0.87 Å beneath it as cut", "Al, with Zr at 0.21 Å beneath it as cut"]}, "method": {"name": "r²SCAN on a slab", "program": "dft", "known_error": "In our r²SCAN tests on four faces of Fe and Ni, work functions were 0.25 to 1.0 eV too low, and Fe's mean surface energy matched measurement; other magnets' are untested."}, "notes": ["The slab was started in the crystal's magnetic order, and no other was tried at the face.", "The surface stress is rough: in our test on one face of a metal, it went from 0.8 to 1.9 N/m with the mesh and the thickness.", "The moments are sizes, for each element's outermost atoms, however deep those lie. Each is within a sphere whose radius is about 0.4 of its atom's shortest bond, so a change in that bond at the face changes the value by that alone.", "The slab's two sides differ, so its energy and stress are their means, and any pair of numbers is in the order of the terminations.", "The slab is bare and stoichiometric. A learned potential (PET-OMat) chose its cut and starting positions, from which r²SCAN relaxed it, with its middle held. A reconstruction may have been missed, and no other thickness was tried.", "The remaining notes are on the crystal's structure and ground state.", "r²SCAN can give a metal moments that are too large, or that the real one lacks, and can choose the wrong order."], "caution": "Some of these results are doubtful; see the notes after them.", "values": {"mean_surface_energy_J_per_m2": 2.03, "work_function_eV": [4.1, 3.77], "mean_tensile_surface_stress_averaged_over_directions_N_per_m": 1.4, "outer_atoms_move_out_from_slab_middle_A": [{"Al": -0.16}, {"Al": -0.09}], "moment_within_spheres_of_topmost_atoms_μB": [{"Co": 1.4}, {"Co": 0.41}], "their_moment_within_spheres_in_the_crystal_μB": [{"Co": 0.7}, {"Co": 0.7}]}, "structure": {"cell": {"a": 7.071, "c": 3.405}, "sites": [["Zr", "3j", 0.3138, 0.0627, 0], ["Co", "1b", 0, 0, 0.5], ["Ni", "1c", "1/3", "2/3", 0], ["Pd", "1f", "2/3", "1/3", 0.5], ["Al", "3k", 0.0846, 0.6632, 0.5]], "relaxed_in": "r²SCAN", "starting_structure": "a calculated one from the Open Quantum Materials Database", "slab": {"atoms": 108, "thickness_A": 10.6, "surface_cell": {"a": 12.71, "b": 13.62, "gamma": 74.5}}}, "ground_state": {"method": "r²SCAN", "program": "dft", "energy_above_hull_meV_per_atom": 0, "magnetic_order": "antiferromagnetic"}, "notes_on_the_results": {"notes": ["Those differ slightly, which adds to the error of any difference between the runs, and can by itself fail a check.", "The cut breaks 24.0 Zr–Al (2.99 to 3.07 Å), 4.8 Co–Al (2.73 Å), 4.8 Pd–Al (2.70 Å), 4.8 Zr–Co (2.64 to 2.66 Å), 4.8 Zr–Pd (2.83 Å), 4.8 Zr–Zr (3.52 to 3.53 Å) and 2.4 Zr–Ni (2.87 Å) bonds per nm², for the two new faces together.", "The remaining notes are on the crystal's structure and ground state.", "In its magnetic order, a distortion shifts atoms by up to 0.02 Å, which is averaged out in the structure that is given."]}, "run_times": {"this_property": ["The learned potential PET-OMat, first guess at the structure, which DFT may not use (36 atoms): 12 s on 4 vCPUs (AMD EPYC).", "The learned potential PET-OMat, screening and relaxations of candidate slabs, 5 runs: from 10 s (at most 96 atoms) to 2.6 min (at most 96 atoms, 5 faces) on 16 vCPUs (AMD EPYC), summing to 7.7 min.", "r²SCAN relaxation in a fixed cell (72 atoms, 25 k-points, spin-polarised, cell with vacuum, 10 steps): 5.9 h on 16 vCPUs (Intel Xeon).", "r²SCAN single point, 8 runs (spin-polarised): from 4.2 min (36 atoms, 7×7×7 k-mesh) to 30 min (72 atoms, 35 k-points, cell with vacuum) on 16 vCPUs, summing to 1.9 h.", "r²SCAN relaxation in a fixed cell, 3 runs (72 atoms, spin-polarised, cell with vacuum): from 8.8 min (15 k-points, 5 steps) to 55 min (25 k-points, 11 steps) on 16 vCPUs, summing to 75 min.", "r²SCAN relaxation in a fixed cell (108 atoms, 9 k-points, spin-polarised, cell with vacuum, 6 steps): 21 min on 32 vCPUs (Intel Xeon).", "Together these used 159 vCPU-hours.", "These runs were for 5 cuts of its faces together."]}}